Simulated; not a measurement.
{"formula": "BaMg12", "space_group": "I4/mmm", "property": "relaxed structure and formation energy", "method": {"name": "r²SCAN", "program": "dft", "known_error": "On alloys and other crystals with few anions or none in our tests, it missed measured formation enthalpies by 0.05 eV per atom and volumes by 1.5% on average. Its competing phases and elements may have used any of our builds. Put on one zero, their energies agreed within 0.13 meV per atom in nine of ten, but about one magnetic run in fifty ended in another state."}, "notes": ["A learned potential took the relaxation's first steps, and DFT finished it. No distortion of lower symmetry was looked for, except any that an order of spins or orbitals brings, so the crystal may be unstable against one.", "The hull is built from a list of measured and predicted phases of these elements, in the same method. Most of those were relaxed by a learned potential and then loosely by DFT, which in a few left the potential's cell as it was.", "The states at the Fermi level are averaged over about 0.1 eV.", "A label such as Mg1 counts that element's sites, in the structure's order.", "The formation energy is relative to bcc Ba and hcp Mg.", "Our list of phases has no other structure of this formula, so none was compared."], "structure": {"cell": {"a": 10.571, "c": 5.941}, "sites": [["Ba", "2a", 0, 0, 0], ["Mg", "8f", 0.25, 0.25, 0.25], ["Mg", "8i", 0.3567, 0, 0], ["Mg", "8j", 0.2773, 0.5, 0]], "relaxed_in": "r²SCAN", "before_relaxation": {"source": "a calculated one from the Open Quantum Materials Database", "space_group": "I4/mmm", "cell": {"a": 10.594, "c": 5.95}, "sites": [["Ba", "2a", 0, 0, 0], ["Mg", "8f", 0.25, 0.25, 0.25], ["Mg", "8i", 0.3561, 0, 0], ["Mg", "8j", 0.2785, 0.5, 0]]}}, "values": {"formation_energy_eV_per_atom": -0.043, "energy_above_hull_meV_per_atom": 10, "cohesive_energy_eV_per_atom": 1.78, "band_gap_eV": 0.0, "states_at_fermi_level_per_eV_per_atom": 0.38, "unenhanced_sommerfeld_coefficient_mJ_per_K2_per_mol_of_atoms": 0.89, "density_g_per_cm3": 2.15, "volume_Å3_per_atom": 25.53, "magnetic_order": "none", "dimensions_of_bonding": 3, "is_polar": false, "nearest_neighbours_Å": {"Mg–Mg": 2.97, "Ba–Mg": 3.77}, "neighbours": {"Ba": "20 Mg (4 at 3.77, 8 at 3.79 and 8 at 4.02 Å)", "Mg1": "10 Mg (2 at 2.97, 4 at 3.05 and 4 at 3.23 Å) and 2 Ba at 4.02 Å [icosahedron]", "Mg2": "13 Mg at 3.03 to 3.66 Å and 1 Ba at 3.77 Å", "Mg3": "10 Mg at 3.05 to 3.33 Å and 2 Ba at 3.79 Å [distorted icosahedron]"}, "lowest_mixture_of_other_formulas": [{"formula": "BaMg11", "space_group": "I4_1/amd", "share_of_atoms": 0.923, "formation_energy_eV_per_atom": -0.057, "structure_is_from": "Alexandria"}, {"formula": "Mg", "share_of_atoms": 0.077}], "energy_above_that_mixture_meV_per_atom": 10}, "notes_on_the_results": {"notes": ["The relaxed crystal is itself among the listed phases, one from OQMD.", "No moments survive from a start with parallel spins."]}, "run_times": {"relaxation_and_ground_state": ["The learned potential PET-MAD, first guess at the structure, which DFT may not use (13 atoms): 15 s on 4 vCPUs (AMD EPYC).", "r²SCAN single point, 4 runs (13 atoms): from 7 s (96 k-points, light settings) to 17 s (320 k-points) on 4 vCPUs (AMD EPYC), summing to 54 s.", "r²SCAN relaxation (13 atoms, 160 k-points, 4 steps): 6 s on 16 vCPUs (AMD EPYC).", "r²SCAN single point with band energies (13 atoms, 160 k-points, bands at 84 k-points): 10 s on 16 vCPUs (AMD EPYC).", "Together these used 8.9 vCPU-minutes."]}}